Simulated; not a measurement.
{"formula": "Sr2CaPd2", "space_group": "P4/mbm", "property": "optical response and colour of a metal", "method": {"name": "r²SCAN", "program": "dft", "known_error": "In our tests on 21 metals, its reflectance near 633 nm missed the measured one by 4 percentage points in the median, but by 19 to 28 in copper, TiN and AuAl₂, and in an earlier test by 38 in VN."}, "notes": ["The spectrum is that of independent particles, without local fields or spin–orbit coupling. The free electrons' damping isn't calculated, but taken as 0.1 eV. The transitions between bands are smeared by 0.1 eV, and their lifetimes, which would smooth peaks and dips, are left out.", "A reflectance is a flat surface's at normal incidence, and the colour is that of its mirror reflection in daylight. They and ε are means over polarisations. The film is free-standing and has that mean ε, and the sunlight is AM1.5G. The sphere is far smaller than the wavelength, and a value for a range is a mean over photon energy.", "The lowest plasmon is taken as the first energy at which ε₁ rises through zero with an ε₂ under 2, or under 5 if that zero is sharp. The strongest peak of energy loss can lie far higher."], "values": {"unscreened_plasma_energy_of_free_electrons_eV": 1.62, "polarisation_of_plasmon_and_onset": "none, as they are those of the mean ε", "lowest_plasmon_eV": 6.74, "interband_onset_eV": null, "reflectance_percent": {"450 nm": 44, "550 nm": 53, "633 nm": 51, "650 nm": 52}, "permittivity_at_633_nm": {"ε1": -3.3, "ε2": 13}, "interband_ε2": {"0.5 eV": 64, "0.75 eV": 38, "1 eV": 29, "1.25 eV": 32, "1.5 eV": 17, "2 eV": 13, "3 eV": 6.9, "5 eV": 2.8}, "plasmonic_quality_−ε1/ε2_at_633_nm": 0.25, "colour_CIELAB": {"L*": 78, "a*": -5, "b*": 7, "C*": 9}, "sunlight_absorbed_by_an_opaque_piece_percent": 45, "daylight_through_a_10_nm_film_percent": 36, "width_of_hyperbolic_range_eV": 0.0, "absorption_of_a_small_sphere_in_water_um2_per_um3": {"400 to 700 nm": 28, "700 to 1350 nm": 7.1}, "mean_interband_ε2_from_800_to_2500_nm": 34}, "structure": {"cell": {"a": 8.019, "c": 4.435}, "sites": [["Sr", "4g", 0.1645, 0.6645, 0], ["Ca", "2b", 0, 0, 0.5], ["Pd", "4h", 0.3748, 0.8748, 0.5]], "relaxed_in": "r²SCAN", "starting_structure": "a calculated one from the Open Quantum Materials Database"}, "ground_state": {"method": "r²SCAN", "program": "dft", "energy_above_hull_meV_per_atom": 39, "magnetic_order": "none"}, "notes_on_the_results": {"notes": ["The mean ε₁ first rises through zero at 0.16 eV, but with an ε₂ of 97 that is too damped to count as a plasmon. The lowest zero that is sharp, or has little loss, is the plasmon at 6.74 eV. By axis, the lowest plasmons are: 6.82 eV (a zero at 0.18 eV is too damped) across c and 6.69 eV (a zero at 0.11 eV is too damped) along c.", "Up to 8 eV, the mean ε₂ of the transitions between bands has a local peak of 65 at 0.5 eV. It is already over 1 at 0.3 eV, the lowest energy that is looked at, so no onset is given. A clear window, in which it stays under 1 just above the plasmon, is looked for only where the plasmon lies under 5 eV.", "At 633 nm, by axis, ε is −5.3 + 15i across c and 0.75 + 9.0i along c. Depending on the polarisation, it reflects 57% across c and 39% along c, a contrast of 19 points by the unrounded values.", "The absorption of a small sphere of it in water has no strong, clear peak between 0.5 and 5 eV, but rises to 161 μm² per μm³ by 5 eV. The sphere's plasmon needs ε₁ near −3.5 and a small ε₂.", "From 0.58 eV to 1.21 eV, ε₁ is negative for one polarisation and positive for another, and that is the widest of several such stretches. But to count as hyperbolic it has to be larger in size than ε₂ in both, and no such range is 0.05 eV wide. Within that stretch it comes nearest at 0.96 eV, where ε is 13 + 33i across c and −12 + 20i along c."]}, "run_times": {"this_property": ["r²SCAN single point with independent-particle optics (10 atoms, 216 k-points, 195 bands, k·p interpolation between the k-points): 2.8 min on 4 vCPUs (AMD EPYC)."]}}